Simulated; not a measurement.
{"fragment": "Al(dmap)(CH3)2", "formula": "AlC7H18NO", "abbreviations": {"dmap": "1-dimethylamino-2-propoxide, C5H12NO"}, "face": "Cu(111)", "about": "Part of a network of reactions for the thermal atomic layer deposition of Cu on itself. The slab was cut from the crystal at rev-vdW-DF2's lattice (a = 3.608 Å), and is 6.2 Å thick, with its lowest 50% of atoms held. In rev-vdW-DF2's tests of this slab with Cl, CO and an adatom, a finer k-mesh than the energies' moved an energy of adsorption by up to 0.02 eV (1.4%), a wider cell (where the site was the same) by 0.03 eV (2.2%), and more held layers by 0.04 eV (3.0%), where the percentages are of those energies' mean size.", "method": "Plane-wave PAW DFT. rev-vdW-DF2 made the structures and vibrations, from starts that learned potentials proposed, and r²SCAN+rVV10, optB88-vdW and RPBE are single points on those structures. optB88-vdW is close kin to rev-vdW-DF2, so their agreement shows little, and RPBE has no dispersion, so it binds large fragments too weakly. A star marks what is adsorbed. Each fragment is alone in its cell on a clean face, where a film that grows is crowded and rough. Energies are electronic, with no zero-point energy unless they say so. The slab is Cu100, with its lowest 50 atoms held, in a cell of 1.41 nm² by 25 Å, with a dipole correction. Its k-mesh is 2×2 shifted for structures and 3×3 shifted for energies, which are extrapolated from a Gaussian smearing of 0.2 eV. Each energy had a search for lower electronic states. rev-vdW-DF2's also tested for a magnet, and the other methods have spin only where it found one. Free molecules and solids were relaxed in rev-vdW-DF2 too, in cells and meshes of their own, and each method has one cutoff for them and the slab. Atoms count as bonded within 1.22 times the sum of their covalent radii plus 0.1 Å, and hollows of different stacking aren't told apart. Wavenumbers are with the slab held still, so by the reduced mass the stretch of a bond to one of its atoms is too low, by up to about half where that atom is much the lighter.", "search": "The learned potential PET-MAD relaxed 112 starts, which were made by docking it at random sites. It then tried 96 changes to the lowest. Another learned potential relaxed 144 more starts. DFT relaxed 4 of the proposed structures.", "known_errors": ["Against 9 binding energies of H, O and small molecules on Ru, Rh and Ir, derived from measurements, the mean absolute error was 0.33 eV (29% of the mean size) in rev-vdW-DF2, 0.49 (43%) in r²SCAN+rVV10, 0.33 (29%) in optB88-vdW and 0.29 (25%) in RPBE. In rev-vdW-DF2, all of them were too strong. RPBE's error is mostly that of NH₃ and two alkanes, which it binds too weakly or not at all. In rev-vdW-DF2, 7 differences between them of over 0.2 eV (0.61 on average) were 25% off, and 100% had the right sign. So rev-vdW-DF2 missed our pass mark (0.2 eV and 25%, with differences under 50% off and 85% right in sign). Trends between faces are barely tested. No measured case had a halogen, a precursor or a large ligand, or was on Mo or a compound.", "In all 26 whole reactions that were checked against tabulated enthalpies (of metal halides, carbonyls and RuO₄), all four methods put the way from the gaseous precursor to the film too far uphill, by a mean 1.6 to 1.9 eV a molecule (47% to 57% of the mean size). Their spread doesn't show this error, and how it's shared among the steps is unknown.", "A random 75 early fragments were searched again, about three times as hard and from another seed. In rev-vdW-DF2 that found a state over 0.1 eV lower (3% of a mean formation energy) in 6 of them, by at most 0.8 eV. The larger ones among them had had about 50 to 65 starts on PET-MAD, where later ones have 112."], "first_starts_that_became_something_else_on_PET-MAD": {"Al(dmap)(CH3)* + CH3*": 20}, "adsorption_energy_eV": {"reaction": "Al(dmap)(CH3)2(g) → Al(dmap)(CH3)2*", "rev-vdW-DF2": -0.95, "r²SCAN+rVV10": -1.25, "optB88-vdW": -1.13, "RPBE": 0.46, "range": "1.71 eV, 180% of their mean size (0.30 eV without RPBE)", "signs": "differ, but only by RPBE's"}, "formation_energy_eV": {"reaction": "Al(solid) + 7 CH4(g) + H2O(g) + NH3(g) → Al(dmap)(CH3)2* + 7.5 H2(g)", "rev-vdW-DF2": 3.26, "r²SCAN+rVV10": 3.54, "optB88-vdW": 2.77, "RPBE": 6.27, "range": "3.50 eV, 88% of their mean size (0.77 eV without RPBE)", "signs": "agree"}, "desorption": {"about": "Whole, by detailed balance with an ideal gas, assuming that every collision sticks with no barrier, on 15 sites a nm². It may react sooner. The adsorbate's atoms vibrate harmonically on a rigid slab, with imaginary modes and those under 50 cm⁻¹ raised to that, which understates the entropy of what is loosely bound.", "°C": [200, 300, 400], "rev-vdW-DF2_zero_point_change_on_adsorbing_eV": 0.0, "free_energy_of_adsorption_at_10_Pa_eV": {"rev-vdW-DF2": [0.42, 0.7, 0.98], "r²SCAN+rVV10": [0.13, 0.41, 0.68], "optB88-vdW": [0.24, 0.52, 0.79]}, "log10_rate_constant_per_s": {"rev-vdW-DF2": [8.3, 9.9, 11.0], "r²SCAN+rVV10": [5.2, 7.3, 8.8], "optB88-vdW": [6.4, 8.3, 9.7], "range": [3.1, 2.6, 2.2]}, "unbound_at_this_structure_or_too_weakly_bound_for_a_rate_in": ["RPBE"]}, "in_rev-vdW-DF2": {"bonded": "O to 1 Cu", "bonds_to_the_slab_Å": {"O16–Cu(s)": [2.16]}, "own_bonds_Å": {"Al1–C2": 1.97, "Al1–C6": 1.97, "C10–C14": 1.52, "Al1–O16": 1.82, "C14–O16": 1.44, "C14–C17": 1.55, "Al1–N20": 2.06, "C17–N20": 1.48, "N20–C21": 1.48, "N20–C25": 1.48}, "bader_charge_e": -0.0, "bader_charges_e": {"Al1": 2.36, "C2": -0.7, "C6": -0.73, "C10": 0.01, "C14": 0.49, "O16": -1.27, "C17": 0.28, "N20": -1.11, "C21": 0.31, "C25": 0.28}, "work_function_eV": {"clean": 5.04, "with_it": 3.71}, "d_band_centre_of_the_bonded_atoms_when_clean_eV": -2.45, "largest_move_of_a_slab_atom_Å": 0.21, "wavenumbers_cm-1": "35 37 45 64 70 87 102 116 130 141 158 164 191 201 215 231 249 256 277 301 336 379 410 476 479 515 560 578 590 636 669 674 706 818 830 897 906 991 1009 1044 1066 1083 1098 1159 1169 1172 1191 1231 1260 1291 1319 1342 1350 1378 1385 1390 1402 1406 1407 1415 1417 1430 1433 1450 1454 1458 2804 2871 2877 2915 2917 2919 2928 2935 2960 2963 2976 2984 2988 2989 3008 3009 3036 3042", "poses_and_their_eV_above_it_on_the_structures_mesh": [["O to 1 Cu", 0.0], ["O to 1 Cu", 0.08]], "structure_Å": "Al1 0.00 0.00 3.47; C2 -0.92 -1.28 4.65; H3 -1.51 -0.78 5.43; H4 -0.27 -2.02 5.14; H5 -1.65 -1.86 4.04; C6 -0.99 1.65 3.03; H7 -1.16 2.19 3.98; H8 -0.49 2.35 2.35; H9 -1.99 1.44 2.61; C10 2.51 -2.72 3.17; H11 1.65 -3.12 3.72; H12 2.53 -3.22 2.18; H13 3.44 -3.00 3.69; C14 2.40 -1.22 3.02; H15 3.25 -0.85 2.40; O16 1.19 -0.82 2.37; C17 2.48 -0.56 4.42; H18 3.53 -0.36 4.70; H19 2.06 -1.25 5.18; N20 1.67 0.68 4.47; C21 1.43 1.11 5.86; H22 0.91 0.32 6.40; H23 0.81 2.01 5.85; H24 2.38 1.34 6.36; C25 2.34 1.76 3.70; H26 3.32 2.00 4.15; H27 2.49 1.45 2.66; H28 1.71 2.66 3.71; Cu(s) 1.14 -0.85 0.21"}, "run_times": ["a search for a fragment's poses with the learned potential PET-MAD (128 atoms): 1,518 s on 16 vCPUs (AMD EPYC).", "relaxations with a learned potential, and not DFT (128 atoms): 35 s on one shared H100.", "rev-vdW-DF2 relaxation of a slab, 5 runs (100 to 128 atoms): 52 to 676 s each on 16 vCPUs (AMD EPYC, Intel Xeon).", "rev-vdW-DF2 single point on a slab, with a search for lower electronic states, 2 runs (100 atoms): 39 to 812 s each on 16 vCPUs (AMD EPYC, Intel Xeon).", "r²SCAN+rVV10 single point on a slab, with a search for lower electronic states, 2 runs (100 to 128 atoms): 264 to 390 s each on 16 vCPUs (AMD EPYC).", "optB88-vdW single point on a slab, with a search for lower electronic states, 2 runs (100 to 128 atoms): 194 to 348 s each on 16 vCPUs (Intel Xeon).", "RPBE single point on a slab, with a search for lower electronic states, 2 runs (100 to 128 atoms): 118 to 479 s each on 16 vCPUs (Intel Xeon).", "a run of the DFT code that needed more memory (128 atoms): 1,487 s on 16 vCPUs (Intel Xeon).", "rev-vdW-DF2 single point on a slab, with a search for lower electronic states (128 atoms): 1,199 s on 32 vCPUs (AMD EPYC).", "rev-vdW-DF2 force constants of an adsorbate by finite differences in the DFT code, 5 runs (128 atoms): 1,281 to 3,416 s each on 16 vCPUs (AMD EPYC, Intel Xeon)."]}